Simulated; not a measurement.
{"formula": "Mg2Ni5B2As", "space_group": "P4/mbm", "property": "orbital make-up of the electronic states", "method": {"name": "r²SCAN, with Löwdin's projections of the states", "program": "our DFT code", "known_error": "In our tests on 61 crystals, our DFT code and VASP agreed within 0.05 eV on a centre and 1 point on a share nine times in ten, but another choice of orbitals often changes a share by 10 to 60% of itself, and typically moves a centre by 0.1 eV, or by 0.3 for an early metal's d and 0.7 for a metal's p."}, "notes": ["Our DFT code projects the states on free atoms' orbitals, made orthogonal by Löwdin's method, and our own script averages over energy, so counts and shares are approximate.", "A shell's centre is the mean energy of the middle 80% of its filled states, over all its element's atoms, and its marks are the means around their 10% and 90% points. Its count includes its share of the bonds, so a formally empty shell has one too.", "Energies are from the Fermi level, and states are counted down to −12 eV, or −17 for B 2p, As 4s and As 4p. A shell may have gaps between its marks, so its centre is a mean and needn't be a level. Weight in a distant band can pull a mark far out, and the centre too.", "Densities of states are of both spins, and are converged to about 5%, except beside narrow peaks and in dips. Those at the Fermi level are averaged over about 0.1 eV, so beside a steep edge they take in its tail.", "The rest of the states lies in shells that aren't named, such as most elements' outer s, or in no orbital, as between the atoms. Most metals' empty p shells aren't projected on, so their neighbours' counts and shares take in part of that weight."], "values": {"filled_shells": {"Ni 3d": {"electrons_per_atom": 8.9, "centre_eV": -2.51, "lower_mark_eV": -4.6, "upper_mark_eV": -1.2}, "B 2p": {"electrons_per_atom": 2.9, "centre_eV": -4.64, "lower_mark_eV": -7.2, "upper_mark_eV": -1.5}, "As 4s": {"electrons_per_atom": 1.7, "centre_eV": -12.25, "lower_mark_eV": -14.1, "upper_mark_eV": -5.6}, "As 4p": {"electrons_per_atom": 3.9, "centre_eV": -5.06, "lower_mark_eV": -7.7, "upper_mark_eV": -1.6}}, "states_at_the_fermi_level_per_eV_per_atom": 0.46, "mean_states_per_eV_per_atom_in_ranges_from_the_fermi_level": {"−1.5 to 0 eV": 0.52, "−0.3 to 0 eV": 0.51, "0 to 0.3 eV": 0.4, "0 to 1.5 eV": 0.35}, "shares_at_the_fermi_level_percent": {"Ni 3d": 58, "B 2p": 17, "As 4p": 6, "As 4s": 1, "the rest": 18}, "states_at_the_fermi_level_per_eV_per_atom_of_its_element": {"Ni 3d": 0.54, "B 2p": 0.39, "As 4s": 0.047, "As 4p": 0.28}}, "structure": {"cell": {"a": 8.621, "c": 2.967}, "sites": [["Mg", "4g", 0.1755, 0.6755, 0], ["Ni", "2c", 0, 0.5, 0.5], ["Ni", "8j", 0.0694, 0.2218, 0.5], ["B", "4g", 0.3802, 0.8802, 0], ["As", "2a", 0, 0, 0]], "relaxed_in": "r²SCAN", "starting_structure": "a calculated one from the Alexandria database"}, "ground_state": {"method": "r²SCAN", "program": "our DFT code", "energy_above_hull_meV_per_atom": 110, "magnetic_order": "none"}, "notes_on_the_results": {"notes": ["Within 1.5 eV of the Fermi level the density of states, per eV and atom and averaged over about 0.1 eV, is highest (1.21) at the lower end of that range. Within 1.5 eV of the Fermi level it is lowest (0.22) at the upper end of that range."]}, "run_times": {"this_property": ["Our DFT code, r²SCAN single point with density of states (20 atoms, 192 k-points, 1,408-point k-mesh for the density of states): 67 s on 16 vCPUs (Intel Xeon)."]}}